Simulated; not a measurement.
{"formula": "C11H11N3O2", "space_group": "P-1", "property": "electric field gradients and quadrupole couplings", "method": {"name": "r²SCAN+rVV10", "program": "dft", "known_error": "In our tests on 74 crystals, 83 quadrupole couplings of various elements lay typically 10% from the measured ones, and within 25% four times in five, though small ones can be far off."}, "notes": ["The gradients are for atoms at rest. Vzz is the tensor's principal value of largest size. A coupling is the size of eQVzz/h, for the isotope's tabulated quadrupole moment Q (Stone, IAEA, INDC(NDS)-0833, 2021). A site's number counts its element's sites in the structure's order.", "Our tests had no ²H, and no ¹⁴N in a molecule. Where water or a CH₃, NH₃ or NH₄ group turns, a measured coupling is an average, and can be far smaller."], "caution": "Some of these results are doubtful; see the notes after them.", "structure": {"cell": {"a": 6.871, "b": 7.81, "c": 9.827, "alpha": 101.83, "beta": 94.1, "gamma": 102.09}, "sites": [["C", "2i", 0.0099, 0.2838, 0.0656], ["C", "2i", 0.0761, 0.7237, 0.8087], ["C", "2i", 0.0996, 0.8807, 0.7544], ["C", "2i", 0.1311, 0.5741, 0.7341], ["C", "2i", 0.1726, 0.8822, 0.6291], ["C", "2i", 0.2059, 0.5772, 0.6061], ["C", "2i", 0.2286, 0.7318, 0.5456], ["C", "2i", 0.2964, 0.7419, 0.4141], ["C", "2i", 0.3082, 0.89, 0.3557], ["C", "2i", 0.3737, 0.0523, 0.1724], ["C", "2i", 0.4328, 0.7455, 0.1473], ["H", "2i", 0.0614, 1.0005, 0.8125], ["H", "2i", 0.1145, 0.4529, 0.7733], ["H", "2i", 0.1887, 1.0046, 0.5919], ["H", "2i", 0.2673, 1.0118, 0.4076], ["H", "2i", 0.2685, 0.0163, 0.0765], ["H", "2i", 0.3066, 0.6284, 0.1159], ["H", "2i", 0.3332, 0.1578, 0.248], ["H", "2i", 0.3392, 0.6265, 0.3556], ["H", "2i", 0.4456, 0.2892, 0.7942], ["H", "2i", 0.4866, 0.7836, 0.0539], ["H", "2i", 0.4758, 0.8977, 0.8532], ["O", "2i", 0.2268, 0.2851, 0.5992], ["O", "2i", 0.3091, 0.3943, 0.4212], ["N", "2i", 0.0825, 0.2887, 0.963], ["N", "2i", 0.2505, 0.4105, 0.538], ["N", "2i", 0.3709, 0.8965, 0.2315]], "relaxed_in": "r²SCAN+rVV10", "starting_structure": "a measured one from the Crystallography Open Database"}, "values": {"sites": {"C1": {"Vzz_1e21_V_per_m2": -3.79, "asymmetry": 0.08}, "C2": {"Vzz_1e21_V_per_m2": -1.59, "asymmetry": 0.39}, "C3": {"Vzz_1e21_V_per_m2": 3.17, "asymmetry": 0.38}, "C4": {"Vzz_1e21_V_per_m2": 3.63, "asymmetry": 0.31}, "C5": {"Vzz_1e21_V_per_m2": 2.7, "asymmetry": 0.4}, "C6": {"Vzz_1e21_V_per_m2": 2.69, "asymmetry": 0.67}, "C7": {"Vzz_1e21_V_per_m2": 3.25, "asymmetry": 0.35}, "C8": {"Vzz_1e21_V_per_m2": -1.31, "asymmetry": 0.76}, "C9": {"Vzz_1e21_V_per_m2": -3.19, "asymmetry": 1.0}, "C10": {"Vzz_1e21_V_per_m2": 3.29, "asymmetry": 0.24}, "C11": {"Vzz_1e21_V_per_m2": 3.3, "asymmetry": 0.08}, "H1": {"Vzz_1e21_V_per_m2": 2.76, "asymmetry": 0.06, "isotope": "2H", "quadrupole_coupling_size_MHz": 0.191, "highest_NQR_line_MHz": 0.146}, "H2": {"Vzz_1e21_V_per_m2": 2.74, "asymmetry": 0.04, "isotope": "2H", "quadrupole_coupling_size_MHz": 0.19, "highest_NQR_line_MHz": 0.144}, "H3": {"Vzz_1e21_V_per_m2": 2.81, "asymmetry": 0.09, "isotope": "2H", "quadrupole_coupling_size_MHz": 0.194, "highest_NQR_line_MHz": 0.15}, "H4": {"Vzz_1e21_V_per_m2": 2.69, "asymmetry": 0.1, "isotope": "2H", "quadrupole_coupling_size_MHz": 0.186, "highest_NQR_line_MHz": 0.144}, "H5": {"Vzz_1e21_V_per_m2": 2.71, "asymmetry": 0.06, "isotope": "2H", "quadrupole_coupling_size_MHz": 0.188, "highest_NQR_line_MHz": 0.144}, "H6": {"Vzz_1e21_V_per_m2": 2.69, "asymmetry": 0.06, "isotope": "2H", "quadrupole_coupling_size_MHz": 0.186, "highest_NQR_line_MHz": 0.142}, "H7": {"Vzz_1e21_V_per_m2": 2.65, "asymmetry": 0.09, "isotope": "2H", "quadrupole_coupling_size_MHz": 0.183, "highest_NQR_line_MHz": 0.141}, "H8": {"Vzz_1e21_V_per_m2": 2.96, "asymmetry": 0.1, "isotope": "2H", "quadrupole_coupling_size_MHz": 0.205, "highest_NQR_line_MHz": 0.159}, "H9": {"Vzz_1e21_V_per_m2": 2.65, "asymmetry": 0.06, "isotope": "2H", "quadrupole_coupling_size_MHz": 0.183, "highest_NQR_line_MHz": 0.141}, "H10": {"Vzz_1e21_V_per_m2": 2.83, "asymmetry": 0.09, "isotope": "2H", "quadrupole_coupling_size_MHz": 0.196, "highest_NQR_line_MHz": 0.151}, "H11": {"Vzz_1e21_V_per_m2": 2.72, "asymmetry": 0.07, "isotope": "2H", "quadrupole_coupling_size_MHz": 0.188, "highest_NQR_line_MHz": 0.144}, "O1": {"Vzz_1e21_V_per_m2": -21.1, "asymmetry": 0.85, "isotope": "17O", "quadrupole_coupling_size_MHz": 13.0, "highest_NQR_line_MHz": 3.53}, "O2": {"Vzz_1e21_V_per_m2": -21.9, "asymmetry": 0.76, "isotope": "17O", "quadrupole_coupling_size_MHz": 13.6, "highest_NQR_line_MHz": 3.73}, "N1": {"Vzz_1e21_V_per_m2": -7.61, "asymmetry": 0.27, "Vzz_axis": "towards a neighbouring C", "isotope": "14N", "quadrupole_coupling_size_MHz": 3.76, "highest_NQR_line_MHz": 3.08}, "N2": {"Vzz_1e21_V_per_m2": -1.86, "asymmetry": 0.9, "Vzz_axis": "at 61° to its shortest bond (to O)", "isotope": "14N", "quadrupole_coupling_size_MHz": 0.918, "highest_NQR_line_MHz": 0.896}, "N3": {"Vzz_1e21_V_per_m2": -7.05, "asymmetry": 0.1, "Vzz_axis": "at 89° to its shortest bond (to C)", "isotope": "14N", "quadrupole_coupling_size_MHz": 3.49, "highest_NQR_line_MHz": 2.7}}}, "ground_state": {"method": "r²SCAN+rVV10", "program": "dft", "energy_above_hull_meV_per_atom": 351, "magnetic_order": "none"}, "notes_on_the_results": {"notes": ["By Löwdin's projections, N1's p orbital along the axis of Vzz holds 1.49 electrons, and the two across it 1.13 each on average; N2's p orbital along the axis of Vzz holds 1.12 electrons, and the two across it 1.07 each on average; N3's p orbital along the axis of Vzz holds 1.50 electrons, and the two across it 1.18 each on average. These counts move charge from anions to cations, so they compare only between sites with like neighbours, and to about 0.03 electron. In our tests such counts followed large changes of a gradient, but not always those of about 10%.", "Where the asymmetry is near 1, Vzz's sign and axis say little.", "The remaining notes are on the crystal's structure and ground state.", "Its volume ends 7% smaller than in the measured structure from which it began. The calculation leaves out thermal and zero-point expansion.", "In our tests on crystals of molecules, so narrow a gap in r²SCAN+rVV10 was typically 25 to 40% narrower than HSE06's, which may itself be too narrow."]}, "run_times": {"this_property": ["r²SCAN+rVV10 single point with electric field gradients (54 atoms, 96 k-points): 38 s on 16 vCPUs (Intel Xeon).", "r²SCAN+rVV10 single point (54 atoms, 96 k-points): 27 s on 16 vCPUs (AMD EPYC).", "Together these used 17 vCPU-minutes."]}}